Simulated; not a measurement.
{"formula": "CrFe2Pd9", "space_group": "P4/mmm", "property": "electric field gradients and quadrupole couplings", "method": {"name": "r²SCAN", "program": "our DFT code", "known_error": "In our tests on 74 crystals, none a known magnet or with a U, 83 quadrupole couplings lay typically 10% from the measured ones, but small ones can be far off, and in four salts with nearly degenerate d orbitals Fe's Mössbauer splittings were mostly 1.6 to 3 times too large."}, "notes": ["The gradients are for atoms at rest. Vzz is the tensor's principal value of largest size. A coupling is the size of eQVzz/h, for the isotope's tabulated quadrupole moment Q (Stone, IAEA, INDC(NDS)-0833, 2021). A site's number counts its element's sites in the structure's order.", "The gradients are those of the magnetic state, whose order, uneven filling of the orbitals or slight distortion can give a site a gradient or an asymmetry that the structure's symmetry forbids. Where it makes a site's atoms differ, the largest is given. An NQR line leaves out the hyperfine field of that order, which would split it.", "The remaining notes are on the crystal's structure and ground state.", "r²SCAN puts the magnetic metals Cr, Fe and Co too low in energy beside many of their compounds, so one that has been made can seem unstable, most of all where that element is among its competing phases.", "r²SCAN can give a metal moments that are too large, or that the real one lacks, and can choose the wrong order."], "caution": "Some of these results are doubtful; see the notes after them.", "values": {"sites": {"Cr": {"Vzz_1e21_V_per_m2": -1.24, "asymmetry": 0.0, "Vzz_axis": "along c", "isotope": "53Cr", "quadrupole_coupling_size_MHz": 4.5, "highest_NQR_line_MHz": 2.25}, "Fe": {"Vzz_1e21_V_per_m2": -1.18, "asymmetry": 0.0}, "Pd1": {"Vzz_1e21_V_per_m2": -5.49, "asymmetry": 0.0, "isotope": "105Pd", "quadrupole_coupling_size_MHz": 87.6, "highest_NQR_line_MHz": 26.3}, "Pd2": {"Vzz_1e21_V_per_m2": -2.85, "asymmetry": 0.32, "isotope": "105Pd", "quadrupole_coupling_size_MHz": 45.5, "highest_NQR_line_MHz": 13.4}, "Pd3": {"Vzz_1e21_V_per_m2": -2.86, "asymmetry": 0.0, "isotope": "105Pd", "quadrupole_coupling_size_MHz": 45.6, "highest_NQR_line_MHz": 13.7}, "Pd4": {"Vzz_1e21_V_per_m2": -3.91, "asymmetry": 0.06, "isotope": "105Pd", "quadrupole_coupling_size_MHz": 62.3, "highest_NQR_line_MHz": 18.7}}}, "structure": {"cell": {"a": 3.876, "c": 11.608}, "sites": [["Cr", "1a", 0, 0, 0], ["Fe", "2g", 0, 0, 0.3333], ["Pd", "1c", 0.5, 0.5, 0], ["Pd", "2e", 0, 0.5, 0.5], ["Pd", "2h", 0.5, 0.5, 0.3351], ["Pd", "4i", 0, 0.5, 0.1715]], "relaxed_in": "r²SCAN", "starting_structure": "a calculated one from the Alexandria database"}, "ground_state": {"method": "r²SCAN", "program": "our DFT code", "energy_above_hull_meV_per_atom": 16, "magnetic_order": "ferrimagnetic", "kind_of_order_is_decided_in_this_method": false}, "notes_on_the_results": {"notes": ["At Cr, a coarser mesh of k-points changes the gradient by 14%.", "By Löwdin's projections, Cr's d orbitals hold 4.83 electrons, and dxy + dx²−y² − (dxz + dyz)/2 − dz² is −0.09, with z along the axis of Vzz. These counts move charge from anions to cations, so they compare only between sites with like neighbours, and to about 0.03 electron. A positive imbalance makes Vzz more positive, but uneven p orbitals, which aren't counted, often outweigh it.", "The gradient at Pd1, Pd2, Pd3 and Pd4 is what is left of large parts that cancel. In our repeats of gradients over 0.3 × 10²¹ V/m² that passed our other checks, our DFT code's and VASP's sizes differed by over a quarter at 3 of 36 sites of Pd and 12 of 55 of Pt.", "At Fe, Pd1, Pd2, Pd3 and Pd4, a coarser mesh of k-points may change the gradient by up to a quarter, or by 0.04 × 10²¹ V/m² where it is small.", "The remaining notes are on the crystal's structure and ground state.", "The magnetic order is undecided, since the lowest states are too close to rank with confidence."]}, "run_times": {"this_property": ["Our DFT code, r²SCAN single point with electric field gradients, 2 runs (12 atoms, spin-polarised): 34 s (486 k-points) and 60 s (1,024 k-points) on 16 vCPUs (AMD EPYC).", "Our DFT code, r²SCAN single point (12 atoms, 486 k-points, spin-polarised): 37 s on 16 vCPUs (AMD EPYC).", "Together these used 35 vCPU-minutes."]}}